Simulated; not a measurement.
{"reaction": "NbBr2 → NbBr + Br", "what": "Loss of Br from niobium dibromide as a radical, in the gas", "about": "Each species is calculated as one uncharged molecule in vacuum, in its lowest form found, whatever its form in a real solid, liquid or vapour. Molecules are chosen to fill series, and some have never been made.", "series": ["Loss of Br from MBr2 as a radical, in the gas", "Loss of X from NbX2 as a radical, in the gas", "Loss of Br from NbBrₙ as a radical, in the gas"], "method": {"program": "The DFT code, in Gaussian basis sets, with all electrons and scalar relativity (X2C).", "structures": "Shapes, conformers and spins were searched with the learned potential OrbMol-v2. The lowest few of each spin were then relaxed in PBE0-D3(BJ), which also gave the harmonic vibrations. That used x2c-TZVPPall on C and H, and the energies' basis on other atoms.", "energies": "Single points on those structures, each with a search for lower electronic states, in x2c-TZVPPall (quadruple zeta from K on) with added diffuse functions, and with no counterpoise correction. Open shells are unrestricted, and so is a singlet where that lowers it. Each species has the spin that is lowest in ωB97M-V, which is the main method. ωB97M(2) is a double hybrid. Its second-order term can fail badly for a partly filled d shell, above all in the first row.", "CCSD(T)": "On restricted Hartree–Fock orbitals, in x2c-TZVPPall, plus MP2's change on going to x2c-QZVPPall with added diffuse functions. Hf to Hg instead have cc-pwCVTZ-PP and cc-pwCVQZ-PP, with core potentials. The valence is correlated, with any shells just under it, and the rest is frozen. It isn't extrapolated to a complete basis.", "thermal_terms": "An ideal gas at 1 bar, of rigid rotors with PBE0-D3(BJ)'s unscaled harmonic vibrations. The entropy of modes under about 100 cm⁻¹ is damped by Grimme's formula. Only one conformer counts, so entropies and free energies of floppy molecules are rough. All the methods share these terms, and the spin–orbit shift.", "charges_and_bond_orders": "Intrinsic charges and spin populations come from the DFT code's own form of intrinsic atomic orbitals, and bond orders are Wiberg–Mayer indices in similar orbitals.", "spin_orbit_coupling": "Its shift is that of self-consistent two-component PBE0, in a triple-zeta basis with spin–orbit core potentials on heavy atoms. A light degenerate radical has its first-order lowering instead, and a free F, Cl or Br atom has its hydride's shift plus that lowering (an atom's from the DFT code's built-in PBE atom)."}, "check_against_measurements": "This reaction counts as unchecked, as the check had too few cases like it. On 30 measured transition metals' bond enthalpies (nearly all to F, Cl or methyl, and none of them to Zr or Hf), ωB97M-V is off by a mean of 18 kJ/mol (4.8%), and passes the marks that were set beforehand.", "check_of_the_search": "Of 139 random reactions that were searched again, with 2.5 times the effort and other random starts, 0 of 263 species and 2 of 32 saddles came out over 4 kJ/mol lower. The largest fall in a barrier was 41 kJ/mol (13%). The reaction enthalpies moved by a mean of 0.1 kJ/mol (0.04%). That leaves out 1 whose repeat hadn't ended.", "products_less_reactants": {"enthalpy_at_298_K_kJ_per_mol": {"ωB97M-V": 412.2, "PBE0-D3(BJ)": 417.6, "r²SCAN-D4": 421.8, "ωB97M(2)": 437.2, "CCSD(T)": 436.6}, "agreement": "The 5 values agree on its sign. They span 25 kJ/mol, or 6% of ωB97M-V's.", "its_parts_kJ_per_mol": {"ωB97M-V electronic energy": 426.8, "spin–orbit shift": -15.7, "PBE0-D3(BJ) zero-point energy": -1.7, "heating to 298 K": 2.8}, "PBE0-D3(BJ)_entropy_at_298_K_J_per_mol_K": 117, "ωB97M-V_Gibbs_energy_at_1_bar_kJ_per_mol": {"298 K": 377, "500 K": 352, "700 K": 327}, "D3(BJ)_dispersion's_part_of_PBE0's_value_kJ_per_mol": 4.2}, "the_broken_bond_in_PBE0-D3(BJ)": {"ligand": "Br", "distances_Å": {"Nb–Br": 2.436}, "bond_order": 1.01, "relaxed_force_constant_N_per_m": 199, "ligand's_intrinsic_charge_e": -0.36, "ligand's_Bader_charge_e": -0.59, "electronic_energy_to_part_the_unrelaxed_fragments_kJ_per_mol": 432, "their_relaxation_afterwards_kJ_per_mol": {"the rest": 0, "the ligand": 0}}, "ceilings_on_the_rate": {"method": "A rough ceiling, as no path was searched: the equilibrium constant, times the rate at which the two products would rejoin if every collision of hard spheres 5 Å across did so, and at most kT/h. A barrier to rejoining, a change of spin or the need to line up makes the real rate lower, perhaps by powers of ten. It's the forward rate alone, in the high-pressure limit, so a small molecule at a reactor's pressure can be far slower, and a surface far faster. The rates aren't checked against measurements, and an error of 10 kJ/mol changes one 8-fold at 300 °C. The methods share their entropies, whose error can be tenfold too, and isn't in the spread.", "200 °C": {"log10_of_the_rate_per_s": {"ωB97M-V": -29.5, "PBE0-D3(BJ)": -30.1, "r²SCAN-D4": -30.6, "ωB97M(2)": -32.3, "CCSD(T)": -32.2}, "spread_across_methods_in_powers_of_ten": 2.8, "in_ωB97M-V": {"set_by": "the products' parting", "ΔH_kJ_per_mol": 413, "log10_of_the_prefactor_of_exp(−ΔH/RT)_per_s": 16.1}}, "300 °C": {"log10_of_the_rate_per_s": {"ωB97M-V": -21.6, "PBE0-D3(BJ)": -22.1, "r²SCAN-D4": -22.5, "ωB97M(2)": -23.9, "CCSD(T)": -23.8}, "spread_across_methods_in_powers_of_ten": 2.3, "in_ωB97M-V": {"set_by": "the products' parting", "ΔH_kJ_per_mol": 413, "log10_of_the_prefactor_of_exp(−ΔH/RT)_per_s": 16.1}}, "400 °C": {"log10_of_the_rate_per_s": {"ωB97M-V": -16.0, "PBE0-D3(BJ)": -16.4, "r²SCAN-D4": -16.7, "ωB97M(2)": -17.9, "CCSD(T)": -17.9}, "spread_across_methods_in_powers_of_ten": 1.9, "in_ωB97M-V": {"set_by": "the products' parting", "ΔH_kJ_per_mol": 414, "log10_of_the_prefactor_of_exp(−ΔH/RT)_per_s": 16.1}}}, "species": [{"species": "NbBr2", "name": "niobium dibromide", "formula": "Br2Nb", "spin": "quartet", "⟨S²⟩_in_ωB97M-V": 3.76, "spins_tried": ["doublet", "quartet"], "electronic_energies_of_other_low_spins_over_this_one_kJ_per_mol": {"broken-symmetry doublet (a mixture of spins, with ⟨S²⟩ = 1.67 in ωB97M-V)": {"ωB97M-V": 49.2, "PBE0-D3(BJ)": 56.9, "r²SCAN-D4": 48.9, "ωB97M(2)": 59.1}}, "starts_relaxed": {"by the learned potential": 14, "by DFT, until clearly higher": 6}, "in_PBE0-D3(BJ)": {"bonds_to_the_centre": [{"ligand": "Br", "count": 2, "distances_Å": {"Nb–Br": 2.436}, "bond_order": 1.01, "relaxed_force_constant_N_per_m": 199, "ligand's_intrinsic_charge_e": -0.36}], "angles_degrees": {"Br–Nb–Br": [166]}, "centre's_charge_e": {"intrinsic": 0.72, "Bader": 1.18}, "centre's_intrinsic_spin_population": 3.14, "dipole_moment_D": 0.51, "highest_filled_level_eV": -6.46, "orbital_gap_eV": 3.33, "zero_point_energy_kJ_per_mol": 3.4, "entropy_at_298_K_J_per_mol_K": 328, "strongest_harmonic_infrared_bands_[cm⁻¹,km/mol]": [[222, 1], [324, 114]], "atoms_Å": "Nb 0.000 0.000 0.000; Br -2.164 0.229 1.095; Br 1.922 -0.734 -1.305"}}, {"species": "NbBr", "name": "niobium monobromide", "formula": "BrNb", "spin": "quintet", "⟨S²⟩_in_ωB97M-V": 6.008, "spins_tried": ["singlet", "triplet", "quintet"], "electronic_energies_of_other_low_spins_over_this_one_kJ_per_mol": {"broken-symmetry triplet (a mixture of spins, with ⟨S²⟩ = 2.72 in ωB97M-V)": {"ωB97M-V": 57.5, "PBE0-D3(BJ)": 66.8, "r²SCAN-D4": 60.2, "ωB97M(2)": 62.9}}, "starts_relaxed": {"by the learned potential": 26, "by DFT, until clearly higher": 3}, "in_PBE0-D3(BJ)": {"bonds_to_the_centre": [{"ligand": "Br", "count": 1, "distances_Å": {"Nb–Br": 2.437}, "bond_order": 1.08, "relaxed_force_constant_N_per_m": 194, "ligand's_intrinsic_charge_e": -0.38}], "centre's_charge_e": {"intrinsic": 0.38, "Bader": 0.6}, "centre's_intrinsic_spin_population": 4.03, "dipole_moment_D": 3.88, "highest_filled_level_eV": -5.38, "orbital_gap_eV": 2.72, "zero_point_energy_kJ_per_mol": 1.7, "entropy_at_298_K_J_per_mol_K": 270, "strongest_harmonic_infrared_bands_[cm⁻¹,km/mol]": [[277, 27]], "atoms_Å": "Nb 0.000 0.000 0.000; Br -1.455 -1.887 -0.508"}}, {"species": "Br", "name": "bromine atom", "formula": "Br", "smiles": "[Br]", "spin": "doublet", "⟨S²⟩_in_ωB97M-V": 0.752}], "run_times": ["search over shapes, conformers and spins, with the learned potential OrbMol-v2, 2 runs (2 to 3 atoms): 12 to 13 s each on 4 vCPUs (AMD EPYC).", "PBE0-D3(BJ) relaxations and vibrations, in the DFT code, 3 runs (1 to 3 atoms): 7 to 1,632 s each on 4 vCPUs (AMD EPYC, Intel Xeon).", "single points in four functionals, with PBE0's charges and bond orders, in the DFT code, 5 runs (1 to 3 atoms): 12 to 450 s each on 4 vCPUs (AMD EPYC, Intel Xeon).", "PBE0 single points without and with spin–orbit coupling, in the DFT code, 3 runs (2 to 3 atoms): 3 to 85 s each on 4 vCPUs (AMD EPYC).", "CCSD(T) in a triple-zeta basis, and MP2 in a quadruple-zeta one, in the DFT code (3 atoms): 142 s on 8 vCPUs (AMD EPYC).", "CCSD(T) in a triple-zeta basis, and MP2 in a quadruple-zeta one, in the DFT code, 2 runs (1 to 2 atoms): 4 to 155 s each on 4 vCPUs (AMD EPYC).", "PBE0-D3(BJ) single points of the two unrelaxed fragments, in the DFT code (2 atoms): 18 s on 4 vCPUs (AMD EPYC)."]}